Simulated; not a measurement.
{"formula": "Li4FeZrO6", "space_group": "C2", "property": "relaxed structure and formation energy", "method": {"name": "r²SCAN+U (U = 2.5 eV on Fe)", "program": "dft", "known_error": "On oxides and halides with a U in our tests, it missed measured formation enthalpies by 0.03 eV per atom and volumes by 1% on average. Its competing phases and elements may have used any of our builds. Put on one zero, their energies agreed within 0.13 meV per atom in nine of ten, but about one magnetic run in fifty ended in another state."}, "notes": ["A learned potential took the relaxation's first steps, and DFT finished it. No distortion of lower symmetry was looked for, except any that an order of spins or orbitals brings, so the crystal may be unstable against one.", "The hull is built from a list of measured and predicted phases of these elements, in the same method. Most of those were relaxed by a learned potential and then loosely by DFT, which in a few left the potential's cell as it was.", "The energies of the metals with a U, and of O₂, F₂ and Cl₂, each have a shift that is fitted to measured formation enthalpies.", "A label such as Li1 counts that element's sites, in the structure's order.", "The formation energy is relative to bcc Li, Fe's fitted energy, ω-Zr (not its usual form) and O₂'s fitted energy.", "Our list of phases has no other structure of this formula, so none was compared.", "Its gap is called direct or indirect in the zone of the magnetic cell, which is twice as large as the crystal's primitive cell and folds its bands.", "In our tests on oxides, the gap in r²SCAN with a U missed measured ones by 0.5 eV on average, and was about as often too wide as too narrow.", "r²SCAN+U can choose the wrong magnetic order, or give one to a crystal that really has none."], "caution": "Some of these results are doubtful; see the notes after them.", "values": {"formation_energy_eV_per_atom": -2.407, "energy_above_hull_meV_per_atom": 39, "band_gap_eV": 0.51, "gap_is_direct": false, "least_direct_gap_eV": 0.77, "density_g_per_cm3": 3.98, "volume_Å3_per_atom": 9.41, "magnetic_order": "antiferromagnetic", "kind_of_order_is_decided_in_this_method": false, "net_moment_μB_per_formula_unit": 0.0, "dimensions_of_bonding": 3, "is_polar": true, "nearest_neighbours_Å": {"Fe–O": 1.85, "Li–O": 2.03, "Zr–O": 2.05}, "neighbours": {"Li1 and Li4": "6 O at 2.07 to 2.28 Å [LiO₆ octahedron, uneven bonds, angles 81 to 101°]", "Li2": "6 O (2 at 2.07, 2 at 2.18 and 2 at 2.19 Å) [LiO₆ octahedron, angles 80 to 94°]", "Li3": "6 O (2 at 2.03, 2 at 2.04 and 2 at 2.46 Å) [LiO₆ octahedron, uneven bonds, angles 79 to 101°]", "Fe": "6 O (2 at 1.85, 2 at 1.97 and 2 at 2.07 Å) [FeO₆ octahedron, uneven bonds, angles 86 to 95°]", "Zr": "6 O (2 at 2.05, 2 at 2.07 and 2 at 2.16 Å) [ZrO₆ octahedron, angles 78 to 95°]", "O1 and O3": "1 Fe at 1.85 to 1.97 Å, 4 Li at 2.04 to 2.46 Å and 1 Zr at 2.07 to 2.16 Å", "O2": "4 Li at 2.03 to 2.19 Å, 1 Zr at 2.05 Å and 1 Fe at 2.07 Å"}, "shortest_distances_of_other_pairs_Å": {"Li–Li": 2.8, "Li–Fe": 2.86, "Li–Zr": 2.95, "Fe–Zr": 3.0}, "lowest_mixture_of_other_formulas": [{"formula": "Li2FeO3", "space_group": "P-1", "share_of_atoms": 0.5, "formation_energy_eV_per_atom": -1.86, "structure_is_from": "the Materials Project"}, {"formula": "Li2ZrO3", "space_group": "C2/c", "share_of_atoms": 0.5, "formation_energy_eV_per_atom": -3.031, "structure_is_from": "the Materials Project"}], "energy_above_that_mixture_meV_per_atom": 39}, "structure": {"cell": {"a": 5.126, "b": 9.128, "c": 5.069, "beta": 107.81}, "sites": [["Li", "2a", 0, 0, 0], ["Li", "2a", 0, 0.3097, 0], ["Li", "2a", 0, 0.6241, 0], ["Li", "2b", 0, 0.1473, 0.5], ["Fe", "2b", 0, 0.4788, 0.5], ["Zr", "2b", 0, 0.8075, 0.5], ["O", "4c", 0.2295, 0.4782, 0.2798], ["O", "4c", 0.2311, 0.6447, 0.7403], ["O", "4c", 0.2414, 0.3325, 0.7402]], "relaxed_in": "r²SCAN+U (U = 2.5 eV on Fe)", "before_relaxation": {"source": "a calculated one from the Open Quantum Materials Database", "space_group": "C2", "cell": {"a": 5.139, "b": 9.014, "c": 5.099, "beta": 108.96}, "sites": [["Li", "2a", 0, 0, 0], ["Li", "2a", 0, 0.3123, 0], ["Li", "2a", 0, 0.6363, 0], ["Li", "2b", 0, 0.151, 0.5], ["Fe", "2b", 0, 0.481, 0.5], ["Zr", "2b", 0, 0.8104, 0.5], ["O", "4c", 0.2257, 0.4823, 0.2785], ["O", "4c", 0.2374, 0.6456, 0.7443], ["O", "4c", 0.2447, 0.3316, 0.7436]]}}, "notes_on_the_results": {"notes": ["Through their 6 O, Li1 to Li3 each share edges with 8 Li, 2 Fe and 2 Zr, and corners with 2 Li (Li–O–Li 169 to 175°), 2 Fe and 2 Zr. Through its 6 O, Li4 shares edges with 6 Li, 3 Fe and 3 Zr, and corners with 6 Li (Li–O–Li 169 to 175°). Through its 6 O, Fe shares edges with 9 Li and 3 Zr, and corners with 6 Li. Through its 6 O, Zr shares edges with 9 Li and 3 Fe, and corners with 6 Li.", "The magnetic order is undecided, since the lowest states are too close to rank with confidence.", "The gap depends on the order: in r²SCAN+U and on the same k-points, another state, with a net moment of 4.0 μB per formula unit, has a gap that is 0.23 eV narrower.", "Occupations of the d shells' natural orbitals, out of 1 for each spin, with U = 2.5 eV on Fe: Fe, majority 1.00 × 3, 0.99, 0.71 and minority 0.38, 0.32, 0.15 × 2, 0.12.", "The electrons with a U may settle in several states, and this is the lowest that a search found in this cell."]}, "run_times": {"relaxation_and_ground_state": ["The learned potential PET-OMat, first guess at the structure, which DFT may not use (12 atoms): 11 s on 4 vCPUs (AMD EPYC).", "r²SCAN+U single point, 13 runs: from 15 s to 49 s (both of those: 12 atoms, 100 k-points, spin-polarised) on 4 vCPUs (Intel Xeon), summing to 7.0 min.", "r²SCAN+U single point, 8 runs (spin-polarised): from 18 s (24 atoms, 96 k-points, light settings) to 44 s (48 atoms, 48 k-points, light settings) on 16 vCPUs (Intel Xeon), summing to 3.8 min.", "r²SCAN+U search for the lowest filling of the orbitals, 3 runs (spin-polarised, light settings): from 28 s (24 atoms, 12 k-points) to 87 s (12 atoms, 3×3×3 k-mesh) on 4 vCPUs (Intel Xeon), summing to 2.8 min.", "r²SCAN+U relaxation, 2 runs (12 atoms, spin-polarised, 8 steps): 19 s (100 k-points) and 32 s (192 k-points) on 16 vCPUs (Intel Xeon).", "r²SCAN+U single point with band energies, 2 runs (24 atoms, 160 k-points, spin-polarised): 26 s (bands at 20 k-points) and 58 s (bands at 185 k-points) on 16 vCPUs (Intel Xeon).", "Together these used 2.3 vCPU-hours."]}}